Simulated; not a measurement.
{"formula": "Ga2SbP", "space_group": "I-42d", "property": "phonon spectrum", "method": {"name": "harmonic phonons by finite displacements in r²SCAN", "program": "The DFT code for the forces and phonopy 4.13 for the interpolation, with our own scripts for the force constants and sums", "known_error": "In our tests of r²SCAN on insulators without moments, the highest optical frequency at Γ, without any longitudinal shift, was typically 1.3% from the measured one (91 crystals) and the entropy at 298 K 1.2% (62), with nine in ten within about 6 and 4%, but one soft polar mode was 30% too low."}, "notes": ["The force constants are from frozen waves at 4 distinct wavevectors, on a superlattice that is at least 11 Å across.", "The LO–TO splitting is from Born charges and ε∞ found by perturbation theory with r²SCAN.", "The optical frequencies at Γ are without the shift of the longitudinal modes.", "The sums over the modes are given whether or not the crystal survives to each temperature, and leave out anharmonicity and thermal expansion.", "An instability between the calculated wavevectors could be missed, as could a weak one to a uniform strain.", "The Debye temperature is that of a Debye spectrum with the same mean frequency, and can lie far from the usual one, which rests on the sound waves.", "The dispersion's lines are in the reciprocal axes of the conventional cell, and run from Γ up to the wave that doubles the primitive cell. A point with * is interpolated, which is least sure for the lowest branches, and can make a real mode imaginary. At ζ = 0 the longitudinal modes have their shift for that direction.", "Wavevectors q are in the reciprocal axes of the conventional cell.", "The values leave out spin–orbit coupling.", "The remaining notes are on the crystal's structure and ground state.", "The gap in r²SCAN is typically 20 to 30% too narrow, by our tests.", "With spin–orbit coupling a gap in r²SCAN is usually too narrow, so it needn't be nearer the real one than the gap without."], "structure": {"cell": {"a": 5.795, "c": 11.494}, "sites": [["Ga", "8d", 0.2872, 0.25, 0.125], ["Sb", "4a", 0, 0, 0], ["P", "4b", 0, 0, 0.5]], "relaxed_in": "r²SCAN", "starting_structure": "a calculated one from the Alexandria database"}, "values": {"has_imaginary_modes": false, "highest_frequency_cm-1": 368, "optical_frequencies_at_gamma_cm-1": [75, 75, 104, 109, 109, 112, 193, 193, 194, 196, 204, 218, 218, 220, 228, 322, 322, 342, 348, 356, 356], "highest_longitudinal_frequency_at_gamma_cm-1": 368, "frequencies_at_zone_boundary_cm-1": {"q = (1/2, 1/2, 0)": [59, 59, 61, 61, 75, 75, 106, 106, 160, 160, 199, 199, 211, 211, 218, 218, 222, 222, 331, 331, 340, 340, 358, 358], "q = (0, 0, 1)": [64, 64, 69, 69, 75, 75, 92, 92, 138, 138, 204, 204, 210, 210, 221, 221, 229, 229, 335, 335, 343, 343, 357, 357], "q = (1/2, 0, 1/2)": [65, 71, 78, 85, 86, 92, 112, 116, 131, 150, 178, 179, 202, 209, 214, 215, 218, 231, 329, 329, 346, 350, 356, 356]}, "dispersion_cm-1": {"(ζ, 0, 0)": {"ζ = 0": [0, 0, 0, 75, 75, 104, 109, 109, 112, 193, 194, 194, 196, 204, 218, 220, 220, 228, 322, 328, 342, 348, 356, 368], "ζ = 1/4*": [39, 46, 60, 79, 83, 96, 101, 110, 118, 180, 183, 198, 202, 204, 213, 219, 220, 224, 324, 328, 344, 346, 357, 366], "ζ = 1/2*": [65, 68, 74, 83, 91, 95, 108, 116, 129, 162, 163, 191, 193, 212, 213, 215, 220, 230, 330, 331, 344, 347, 357, 358], "ζ = 3/4*": [66, 70, 75, 76, 79, 86, 97, 103, 141, 143, 181, 197, 203, 211, 217, 220, 226, 232, 333, 340, 342, 344, 354, 355], "ζ = 1": [64, 64, 69, 69, 75, 75, 92, 92, 138, 138, 204, 204, 210, 210, 221, 221, 229, 229, 335, 335, 343, 343, 357, 357]}, "(ζ, ζ, 0)": {"ζ = 0": [0, 0, 0, 75, 75, 104, 109, 109, 112, 193, 194, 194, 196, 204, 218, 220, 220, 228, 322, 328, 342, 348, 356, 368], "ζ = 1/8*": [25, 31, 48, 75, 82, 98, 101, 111, 116, 185, 189, 199, 201, 202, 217, 218, 222, 224, 324, 329, 341, 347, 356, 367], "ζ = 1/4*": [46, 60, 70, 77, 80, 93, 97, 113, 114, 182, 190, 195, 203, 204, 213, 217, 220, 224, 326, 329, 342, 346, 357, 363], "ζ = 3/8*": [61, 63, 67, 71, 74, 79, 96, 113, 136, 179, 192, 197, 206, 209, 216, 218, 221, 224, 329, 329, 340, 344, 357, 359], "ζ = 1/2": [59, 59, 61, 61, 75, 75, 106, 106, 160, 160, 199, 199, 211, 211, 218, 218, 222, 222, 331, 331, 340, 340, 358, 358]}, "(0, 0, ζ)": {"ζ = 0": [0, 0, 0, 75, 75, 104, 109, 109, 112, 193, 193, 194, 196, 204, 218, 218, 223, 228, 322, 322, 342, 356, 356, 367], "ζ = 1/4*": [20, 20, 33, 75, 75, 101, 106, 106, 107, 194, 194, 197, 200, 202, 217, 217, 223, 229, 323, 323, 343, 354, 354, 366], "ζ = 1/2*": [39, 39, 63, 75, 75, 92, 99, 100, 100, 185, 198, 198, 208, 212, 215, 215, 224, 230, 326, 326, 347, 351, 351, 364], "ζ = 3/4*": [55, 55, 72, 72, 74, 82, 95, 95, 111, 164, 202, 202, 212, 212, 216, 222, 224, 230, 331, 331, 346, 346, 352, 361], "ζ = 1": [64, 64, 69, 69, 75, 75, 92, 92, 138, 138, 204, 204, 210, 210, 221, 221, 229, 229, 335, 335, 343, 343, 357, 357]}}, "density_of_states": {"bin_width_cm-1": 20, "percent_of_modes": [0, 1, 3, 14, 9, 8, 1, 2, 5, 8, 17, 7, 0, 0, 0, 0, 8, 16, 1]}, "mean_frequency_cm-1": 195, "mean_frequency_by_element_cm-1": {"Ga": 170, "Sb": 136, "P": 303}, "debye_temperature_of_the_mean_frequency_K": 374, "widest_gap_cm-1": 90, "branch_groups": [{"branches": 18, "range_cm-1": [0, 232], "kinetic_energy_percent": {"Ga": 61, "Sb": 33}}, {"branches": 6, "range_cm-1": [322, 368], "kinetic_energy_percent": {"P": 82, "Ga": 18}}], "zero_point_energy_meV_per_atom": 36.2, "vibrational_free_energy_meV_per_atom": {"50 K": 36, "100 K": 32, "200 K": 14, "298 K": -14, "600 K": -142, "1000 K": -370}, "vibrational_entropy_J_per_K_mol_atoms": {"50 K": 3.6, "100 K": 10.7, "200 K": 23.0, "298 K": 31.7, "600 K": 48.3, "1000 K": 60.9}, "isochoric_heat_capacity_J_per_K_mol_atoms": {"50 K": 6.8, "100 K": 14.1, "200 K": 20.7, "298 K": 22.8, "600 K": 24.4, "1000 K": 24.7}, "isochoric_specific_heat_at_298_K_J_per_g_K": 0.312, "mean_on_site_force_constant_N_per_m": {"Ga": 145, "Sb": 165, "P": 182}, "rms_displacement_along_one_axis_at_298_K_Å": {"Ga": 0.093, "Sb": 0.087, "P": 0.085}, "rms_displacement_along_one_axis_at_0_K_Å": {"Ga": 0.043, "Sb": 0.037, "P": 0.048}, "rms_displacement_by_axis_at_298_K_Å": {"Ga": {"c": 0.093, "perpendicular to c": 0.093}, "Sb": {"c": 0.089, "perpendicular to c": 0.087}, "P": {"c": 0.084, "perpendicular to c": 0.086}}}, "ground_state": {"method": "r²SCAN", "program": "dft", "energy_above_hull_meV_per_atom": 37, "magnetic_order": "none"}, "notes_on_the_results": {"notes": ["The zone's boundary is listed only where a wave doubles the cell. The softest mode there has 52% of its kinetic energy on Sb and 43% on Ga. Sb moves furthest."]}, "run_times": {"this_property": ["r²SCAN single point, 9 runs (8 atoms, 128 k-points): 13 to 24 s each on 4 vCPUs (AMD EPYC), summing to 3.2 min.", "r²SCAN single point, 22 runs (16 atoms, 64 k-points): 13 to 24 s each on 16 vCPUs (AMD EPYC), summing to 6.0 min.", "r²SCAN DFPT permittivity and Born charges with their ground state (8 atoms, 147 k-points, 9×9×9 k-mesh for the density and further k-points of its own for the field's response): 57 s on 16 vCPUs (AMD EPYC).", "phonopy, phonon spectrum and thermal properties from given force constants (8 atoms): 2 s on 4 vCPUs (AMD EPYC).", "phonopy, phonon density of states from given force constants (8 atoms): 2 s on 4 vCPUs (AMD EPYC).", "phonopy, phonon dispersion from given force constants (8 atoms): 2 s on 4 vCPUs (AMD EPYC).", "Together these used 2.1 vCPU-hours."]}}